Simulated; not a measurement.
{"title": "Selective deposition: binding and first reactions of HBpin [pinacolborane] on amorphous Al₂O₃ with 7.2 OH per nm²", "notation": "A star marks what is bound to the surface. pin is pinacolato.", "series": [{"series": "Selective deposition: HBpin [pinacolborane] on each surface", "what_changes": "the surface"}, {"series": "Selective deposition: each inhibitor on amorphous Al₂O₃ with 7.2 OH per nm²", "what_changes": "the inhibitor"}], "method": {"slab": "The slab was cut from a glass that the learned potential PET-MAD-S 1.6 quenched from the melt, and that r²SCAN+rVV10 relaxed to zero stress. Its lower part is held, and carries three split water molecules. That potential placed the water, and annealed the slab, and r²SCAN+rVV10 then chose among several forms. For this record DFT relaxed all but the 52 held atoms of the slab's 111 (Al₃₆H₁₄O₆₁), in a periodic cell of 10.36 by 10.70 Å at 90° (1.11 nm²) that is 32.5 Å high.", "dft": "Plane-wave PAW DFT, with a cutoff of 540 eV (around which the plane waves fade out), the Γ point alone, Gaussian smearing of 0.01 eV and a dipole correction. Each gas is one molecule in a box, at the same cutoff. Structures were converged on r²SCAN+rVV10's own forces, to 0.03 eV/Å unless a doubt says otherwise, by our optimiser, in which a learned potential only chooses the next point. Each energy is then a single point with a search for lower electronic states, magnetic ones included. The values in HSE06-D3(BJ), optB88-vdW, rev-vdW-DF2 and ωB97M-V are such single points on r²SCAN+rVV10's structures, and not those methods' own minima or saddles.", "search_for_poses": "Poses of the whole molecule were proposed by the learned potential PET-MAD-S 1.6.0 and another learned potential, from 240 starts and by brief heating. DFT relaxed 7 of the lowest. The bound state is the lowest that stayed whole, of those and of the reactions' own starts, and a lower one may exist.", "search_for_reactions": "The sorts of reaction were chosen by rule, from the molecule's groups and the face's sites. Each was searched with the potential PET-MAD (PET-MAD-S 1.6, learned from r²SCAN without spin), with D3(BJ) added, from many docked starts at a few sites of each kind and from the lowest poses, by climbing from half-made bonds and by driving them. A second search with a learned potential proposed further paths. DFT followed the likeliest paths of the likeliest sorts, going by their tops and by how firmly their products are held. A product is its own path's, and a lower one may lie at another site. A saddle has a negative curvature in DFT, and was followed down on both sides. No barrier was searched for between the gas, the bound state and a path's own start. A lower path, or another reaction altogether, may exist.", "warnings": "The optimiser's points go through the program's interface for dynamics, which can warn of a trajectory's energy whenever the search jumps to an unrelated structure. A real change of electronic state at a given structure shows against its single point, and is then listed as a doubt.", "states": "All of these are r²SCAN+rVV10's, unless a key names another method. An atom's number is its place in the cell, and a bonded neighbour is any atom within about 1.3 times the sum of the covalent radii, which at a saddle can be a mere contact. Energies count from the surface before the step, with any arriving gas far away. An imaginary wavenumber is from DFT's curvature along a direction that the optimiser's model gave, so its size is a lower limit. A slab's gap and edges are those of the whole thin slab at its k-points, surface states and underside included, so they aren't the material's own. Where a molecule has no bound empty level, its LUMO is a state of its box. The dipole is the whole cell's, and is positive where its positive end is on top. Lists of vibrations hold the other atoms still, and so can give a smaller imaginary one. Positions are those of the molecule and the atoms that hold it, with the vacuum along +z."}, "known_errors": ["This method's transition states missed our check against measurements: r²SCAN+rVV10 put 18 of 19, mostly of small molecules on silicon and metals, lower against the gas than experiments do, and was off by 0.38 eV on average (76% of their mean size, or 3.7 decades in a rate at 250 °C), and rev-vdW-DF2 by 0.30 eV (59%). A second check judged r²SCAN+rVV10's mean errors by pass marks that we fixed beforehand. Its measurements are mostly of small molecules, and its desorptions mostly of weakly bound ones, near 200 K. The 55 free-energy barriers to desorption from metals were 22% off, mostly too high, which passes, but is no better than guessing one value for all (rev-vdW-DF2 was 30% off, mostly too low, and misses). Without Au and Ag r²SCAN+rVV10's error is 32%, which would miss. The 31 on bare oxides and graphite were 18% off, which passes (rev-vdW-DF2 was 29% off, and misses). The 20 prefactors of desorption were 1.5 decades off, mostly too high, which only just passes, but is no better than guessing one value for all. The 16 free-energy barriers to a first reaction on metals were 26% off, mostly too low, which misses (rev-vdW-DF2 was 26% off, mostly too low, and misses). The 14 free-energy barriers to a layer's decomposition on metals were 51% off, mostly too high, which misses, and is no better than guessing one value for all (rev-vdW-DF2 was 50% off, and misses). The worst was four times too high, in a perfect layer that left its fragments no free site, and 3 more layers gave no value. The 10 chances that a precursor reacts at a collision were 4.2 decades off, too high in 8, which misses, and is no better than guessing one value for all (rev-vdW-DF2 was 4.0 decades off, too high in 8, and misses). About half of those references are our estimates from the dose that saturates a face, whereas the calculation is for its best site. The 12 chances that H₂ or CH₄ reacts at a collision with a metal were 1.6 decades off, too high in 12, which passes (rev-vdW-DF2 was 1.0 decades off, too high in 10, and passes). The 43 full layers' densities were 27% off, which misses. On metals the outcome was right for 42 of 43 molecules that react on heating, and 18 of 27 that leave whole, which misses. Another 5 of its slowest cases hadn't ended. No rate was checked for a precursor of Mo, Ru or Hf, on a native oxide, or for any precursor on a layer.", "In r²SCAN+rVV10, 39 bound states moved by 0.02 eV on average (1% of the binding), and by 0.2 eV at most. The tops of 34 fastest reactions moved by 0.11 eV (11% of the barrier): four were lower by 0.1 to 0.5 eV, and three were higher, the worst by 0.8 and 1.2 eV. Once a slower reaction's top fell by 0.5 eV, which made it the fastest. Both searches share their potentials and their rules for sites, so they can miss the same path.", "Outside the rates, energies are electronic ones, extrapolated to no smearing, with no zero-point, thermal or entropy terms and no spin–orbit coupling. They hold for this slab and coverage, and the slab's size wasn't varied for this case.", "The face is one ideal slab, without steps, defects or impurities other than any that its description names, and it carries one such molecule in each cell.", "These are calculated steps on ideal slabs, and no forecast of whether or where a film grows, even where the methods agree. A rule that we built on such steps called 22 of 50 published cases of selective deposition rightly (44%), where always saying “no selectivity” gets 25.", "The Al₂O₃ slab isn't in its lowest form. The values here count from the slab as it was prepared, unless they say otherwise."], "doubts": ["This is one patch of 1.1 nm² of one glass, whose sites differ from each other and from other patches'.", "Some of these results are doubtful; see the notes after them."], "binding": {"value": {"quantity": "adsorption energy, which is negative where it binds. With its sign turned it's the barrier to desorption, if none lies in the way of adsorption", "eV": {"r²SCAN+rVV10": -1.32, "HSE06-D3(BJ)": -1.4, "optB88-vdW": -1.29, "rev-vdW-DF2": -1.08, "ωB97M-V": -1.36}, "agreement": "The slab's 5 methods with dispersion agree on the sign, and span 0.32 eV, or 24% of r²SCAN+rVV10's value."}, "relaxed_poses_above_the_lowest_in_r²SCAN+rVV10_eV": "0.00, 0.04, 0.24, 0.24, 0.25, 0.29, 0.29. These are the relaxations' own energies, before any search for a lower magnetic state.", "held_by": "1 bond between its B and the face's O and 1 hydrogen bond between its O and the face's H", "shortest_distances_Å": {"its B to the face's O": 1.52, "its O to the face's H": 1.32}, "its_most_stretched_bond": "B–O, by 10%", "states": {"the surface alone": {"bonded_neighbours_Å": {"O106": "H107 0.96, Al75 1.71", "H108": "O79 1.05"}, "bader_charges_e": {"O106": -1.44, "H108": 0.65}, "gap_eV": {"r²SCAN+rVV10": 4.59, "HSE06-D3(BJ)": 5.68}, "band_edges_from_the_vacuum_eV": {"r²SCAN+rVV10": {"highest_filled": -6.72, "lowest_empty": -2.14}, "HSE06-D3(BJ)": {"highest_filled": -7.6, "lowest_empty": -1.92}}, "dipole_e_Å": -0.24}, "the free molecule": {"bonded_neighbours_Å": {"B112": "H113 1.19, O121 1.36, O114 1.36", "O114": "B112 1.36, C115 1.46"}, "bader_charges_e": {"B112": 2.23, "O114": -1.34}, "homo_lumo_gap_eV": {"r²SCAN+rVV10": 6.58, "HSE06-D3(BJ)": 7.04}}, "the bound molecule": {"bonded_neighbours_Å": {"O106": "H107 0.96, B112 1.52, Al75 1.85", "H108": "O69 1.09", "B112": "H113 1.22, O121 1.43, O114 1.50, O106 1.52", "O114": "C115 1.45, B112 1.50"}, "bader_charges_e": {"O106": -1.44, "H108": 0.66, "B112": 2.29, "O114": -1.32, "sum over the atoms from the gas": 0.05}, "gap_eV": {"r²SCAN+rVV10": 4.15, "HSE06-D3(BJ)": 5.13}, "dipole_e_Å": 0.04}}, "vibrations": {"method": "r²SCAN+rVV10, harmonic, with imaginary wavenumbers written as negative", "moving_atoms": "C6H15BO5", "zero_point_energy_less_the_reactants_eV": 0.05, "wavenumbers_per_cm": [3795, 3122, 3117, 3108, 3104, 3100, 3099, 3085, 3082, 3028, 3021, 3016, 3009, 2378, 1749, 1512, 1501, 1492, 1490, 1480, 1473, 1470, 1462, 1403, 1393, 1382, 1378, 1374, 1290, 1264, 1247, 1228, 1215, 1174, 1169, 1161, 1112, 1079, 1048, 1013, 998, 966, 952, 928, 921, 891, 856, 855, 827, 813, 739, 688, 671, 595, 575, 552, 525, 519, 498, 459, 396, 392, 379, 367, 350, 319, 316, 308, 294, 284, 280, 244, 230, 186, 150, 145, 100, 83, 53, 50, 29]}, "positions_Å": "O69 2.88 3.85 14.88; Al75 -1.22 2.50 15.57; O106 -0.25 2.39 17.14; H107 -0.47 3.00 17.85; H108 2.52 3.59 15.87; B112 1.23 2.05 17.18; H113 1.43 1.33 16.21; O114 2.03 3.32 17.07; C115 2.82 3.49 18.27; C116 4.16 4.10 17.90; C117 2.05 4.42 19.19; C118 2.87 2.02 18.80; C119 3.08 1.90 20.30; C120 3.93 1.19 18.06; O121 1.58 1.54 18.47; H122 4.81 4.14 18.78; H123 4.03 5.12 17.54; H124 4.66 3.54 17.11; H125 1.80 5.34 18.65; H126 1.12 3.96 19.53; H127 2.64 4.69 20.07; H128 4.01 2.38 20.61; H129 2.25 2.36 20.84; H130 3.13 0.85 20.57; H131 3.89 1.38 16.99; H132 4.94 1.42 18.42; H133 3.73 0.13 18.23"}, "reactions": [{"sort": "exchange of its H with the face's O–H", "equation": "O–H* + HBpin → O–B(pin)* + H₂", "reacting_bonds": {"where_the_path's_search_began": "at an OH bonded to two Al, with the proton of a neighbour, an OH bonded to one Al", "bonds_to_form": ["H107–H113", "B112–O100"], "bonds_to_break": ["O106–H107", "B112–H113"], "pairs_that_the_search_drew_together": ["H101–O106"], "bonds_free_to_break_or_stay": ["O100–H101"]}, "outcome": "One saddle was found on the path.", "doubts": ["Some of these results are doubtful; see the notes after them."], "values": [{"quantity": "barrier, from the bound molecule to the highest saddle", "eV": {"HSE06-D3(BJ)": 0.88, "optB88-vdW": 0.82, "rev-vdW-DF2": 0.74, "ωB97M-V": 1.06}}, {"quantity": "energy of the highest saddle, from the reactants apart", "eV": {"HSE06-D3(BJ)": -0.52, "optB88-vdW": -0.47, "rev-vdW-DF2": -0.35, "ωB97M-V": -0.3}}, {"quantity": "reaction energy with all the products on the surface, from the reactants apart", "eV": {"r²SCAN+rVV10": -1.73, "HSE06-D3(BJ)": -1.75, "optB88-vdW": -1.87, "rev-vdW-DF2": -1.61, "ωB97M-V": -1.78}, "agreement": "The slab's 5 methods with dispersion agree on the sign, and span 0.26 eV, or 15% of r²SCAN+rVV10's value."}, {"quantity": "reaction energy with the by-product in the gas, from the reactants apart", "eV": {"r²SCAN+rVV10": -1.62, "HSE06-D3(BJ)": -1.62, "optB88-vdW": -1.75, "rev-vdW-DF2": -1.51, "ωB97M-V": -1.67}, "agreement": "The slab's 5 methods with dispersion agree on the sign, and span 0.24 eV, or 15% of r²SCAN+rVV10's value."}, {"quantity": "desorption energy of the by-product, which includes the surface's relaxation afterwards, with no barrier searched for", "eV": {"HSE06-D3(BJ)": 0.12, "optB88-vdW": 0.12, "ωB97M-V": 0.11}}], "states": [{"state": "the path's start", "is": "a minimum", "energy_eV": -0.54, "lengths_Å": {"H107–H113": 1.24, "B112–O100": 1.5, "O106–H107": 1.05, "B112–H113": 1.3, "H101–O106": 0.96, "O100–H101": 3.45}, "bonded_neighbours_Å": {"O100": "B112 1.50, Al84 1.82, Al75 1.85", "H101": "O106 0.96", "O106": "H101 0.96, H107 1.05, Al75 1.88", "H107": "O106 1.05", "B112": "H113 1.30, O121 1.43, O114 1.45, O100 1.50", "H113": "B112 1.30"}, "bader_charges_e": {"O100": -1.69, "H101": 0.61, "O106": -1.3, "H107": 0.58, "B112": 2.32, "H113": -0.62, "sum over the atoms from the gas": 0.06}, "gap_eV": {"r²SCAN+rVV10": 3.39, "HSE06-D3(BJ)": 4.38}, "dipole_e_Å": -0.4, "other_bonds_since_the_reactants": "O69–H108 formed, and O79–H108 parted"}, {"state": "the saddle", "is": "a saddle", "lengths_Å": {"B112–O100": 1.45, "O106–H107": 1.22, "B112–H113": 1.42, "H101–O106": 0.96, "O100–H101": 3.45}, "angles_deg": {"O106–H107–H113": 172, "B112–H113–H107": 115, "H113–B112–O100": 105, "H101–O100–B112": 86}, "imaginary_wavenumber_per_cm": 574, "bonded_neighbours_Å": {"O100": "B112 1.45, Al84 1.82, Al75 1.88", "H101": "O106 0.96", "O106": "H101 0.96, H107 1.22, Al75 1.82", "H107": "H113 1.00, O106 1.22", "B112": "O121 1.41, O114 1.43, O100 1.45, H113 1.42", "H113": "H107 1.00, B112 1.42"}, "bader_charges_e": {"O100": -1.7, "H101": 0.6, "O106": -1.31, "H107": 0.47, "B112": 2.33, "H113": -0.51}, "gap_eV": {"r²SCAN+rVV10": 3.72, "HSE06-D3(BJ)": 4.69}, "dipole_e_Å": -0.29, "other_bonds_since_the_reactants": "O69–H108 formed, and O79–H108 parted"}, {"state": "the path's end", "is": "a minimum", "energy_eV": -1.73, "lengths_Å": {"H107–H113": 0.75, "B112–O100": 1.36, "O106–H107": 2.43, "B112–H113": 3.58, "H101–O106": 0.96, "O100–H101": 3.42}, "bonded_neighbours_Å": {"O100": "B112 1.36, Al84 1.83, Al75 2.00", "H101": "O106 0.96", "O106": "H101 0.96, Al75 1.73", "H107": "H113 0.75", "B112": "O100 1.36, O121 1.36, O114 1.38", "H113": "H107 0.75"}, "bader_charges_e": {"O100": -1.7, "H101": 0.56, "O106": -1.42, "H107": 0.06, "B112": 2.41, "H113": -0.06}, "gap_eV": {"r²SCAN+rVV10": 4.54, "HSE06-D3(BJ)": 5.64}, "dipole_e_Å": -0.08, "other_bonds_since_the_reactants": "O69–H108 formed, and O79–H108 parted"}, {"state": "the surface after the step", "is": "a minimum", "lengths_Å": {"B112–O100": 1.36, "H101–O106": 0.96, "O100–H101": 3.37}, "bonded_neighbours_Å": {"O100": "B112 1.36, Al84 1.83, Al75 2.00", "H101": "O106 0.96", "O106": "H101 0.96, Al75 1.73", "B112": "O100 1.36, O121 1.37, O114 1.38"}, "bader_charges_e": {"O100": -1.7, "H101": 0.56, "O106": -1.43, "B112": 2.41}, "gap_eV": {"r²SCAN+rVV10": 4.47, "HSE06-D3(BJ)": 5.58}, "band_edges_from_the_vacuum_eV": {"r²SCAN+rVV10": {"highest_filled": -6.31, "lowest_empty": -1.84}, "HSE06-D3(BJ)": {"highest_filled": -7.2, "lowest_empty": -1.62}}, "dipole_e_Å": -0.06, "other_bonds_since_the_reactants": "O69–H108 formed, and O79–H108 parted"}, {"state": "the leaving gas", "is": "a molecule of H₂", "lengths_Å": {"H107–H113": 0.74}, "bonded_neighbours_Å": {"H107": "H113 0.74", "H113": "H107 0.74"}, "bader_charges_e": {"H107": 0.0, "H113": 0.0}, "homo_lumo_gap_eV": {"r²SCAN+rVV10": 10.91, "HSE06-D3(BJ)": 11.49}}], "vibrations_at_its_top": {"method": "r²SCAN+rVV10, harmonic, with imaginary wavenumbers written as negative", "moving_atoms": "C6H16AlBO6", "zero_point_energy_less_the_reactants_eV": -0.06, "wavenumbers_per_cm": [3832, 3123, 3123, 3113, 3112, 3104, 3101, 3091, 3087, 3028, 3024, 3020, 3019, 2672, 1866, 1675, 1513, 1499, 1495, 1488, 1474, 1473, 1468, 1459, 1411, 1405, 1392, 1382, 1371, 1359, 1281, 1251, 1234, 1222, 1188, 1176, 1160, 1138, 1075, 1072, 1012, 999, 974, 967, 965, 930, 922, 885, 874, 825, 771, 745, 717, 686, 668, 660, 650, 597, 576, 526, 519, 507, 493, 459, 455, 420, 416, 406, 379, 366, 359, 343, 320, 308, 299, 280, 278, 263, 242, 230, 207, 173, 135, 128, 117, 75, 47, 35, 20, -581]}, "positions_Å": {"the saddle": "Al75 9.14 2.47 15.68; Al84 8.10 -0.06 15.72; O100 7.70 1.56 16.45; H101 10.44 3.36 17.51; O106 10.05 2.52 17.26; H107 9.16 2.25 18.05; B112 7.21 1.67 17.81; H113 8.36 1.99 18.57; O114 6.74 0.42 18.31; C115 5.75 0.74 19.32; C116 4.77 -0.41 19.42; C117 6.48 0.92 20.65; C118 5.16 2.08 18.77; C119 4.63 3.02 19.84; C120 4.09 1.85 17.71; O121 6.29 2.70 18.13; H122 4.35 -0.67 18.45; H123 3.95 -0.15 20.10; H124 5.27 -1.29 19.82; H125 7.06 0.02 20.87; H126 7.17 1.77 20.61; H127 5.78 1.08 21.47; H128 3.82 2.55 20.41; H129 5.42 3.32 20.53; H130 4.23 3.92 19.37; H131 3.16 1.44 18.14; H132 3.87 2.80 17.22; H133 4.46 1.16 16.95", "the surface after the step": "Al75 9.24 2.50 15.79; Al84 8.10 -0.06 15.67; O100 7.57 1.55 16.35; H101 10.14 3.13 17.86; O106 10.18 2.40 17.24; B112 6.51 1.78 17.18; O114 5.43 0.92 17.20; C115 4.60 1.33 18.33; C116 3.14 1.18 17.94; C117 4.94 0.38 19.47; C118 5.06 2.81 18.58; C119 5.12 3.21 20.04; C120 4.27 3.83 17.78; O121 6.42 2.82 18.05; H122 2.90 1.74 17.03; H123 2.48 1.55 18.73; H124 2.91 0.13 17.77; H125 4.75 -0.64 19.13; H126 5.99 0.46 19.75; H127 4.33 0.58 20.35; H128 4.12 3.15 20.49; H129 5.80 2.58 20.61; H130 5.46 4.24 20.12; H131 3.24 3.91 18.13; H132 4.76 4.80 17.87; H133 4.25 3.56 16.72"}, "notes_on_the_results": {"doubts": ["By the path's start, O79–H108 parted too. The energies include that."]}}, {"sort": "scission of its B–H bond", "equation": "HBpin → B(pin)* + H*", "reacting_bonds": {"where_the_path's_search_began": "with the molecule's B brought to an O atom bonded to three Al, and its H to an Al atom bonded to five O, across the bond between those", "bonds_to_form": ["B112–O81", "H113–Al89"], "bonds_to_break": ["B112–H113"], "bonds_free_to_break_or_stay": ["O81–Al89"]}, "outcome": "One saddle was found on the path.", "doubts": ["Some of these results are doubtful; see the notes after them."], "values": [{"quantity": "barrier, from the bound molecule to the highest saddle", "eV": {"r²SCAN+rVV10": 0.89, "HSE06-D3(BJ)": 0.89, "optB88-vdW": 0.72, "rev-vdW-DF2": 0.75, "ωB97M-V": 0.84}, "agreement": "The slab's 5 methods with dispersion span 0.17 eV, or 19% of r²SCAN+rVV10's value."}, {"quantity": "energy of the highest saddle, from the reactants apart", "eV": {"r²SCAN+rVV10": -0.43, "HSE06-D3(BJ)": -0.51, "optB88-vdW": -0.57, "rev-vdW-DF2": -0.33, "ωB97M-V": -0.52}, "agreement": "The slab's 5 methods with dispersion agree on the sign, and span 0.24 eV, or 56% of r²SCAN+rVV10's value."}, {"quantity": "reaction energy with all the products on the surface, from the reactants apart", "eV": {"r²SCAN+rVV10": -0.45, "HSE06-D3(BJ)": -0.51, "optB88-vdW": -0.61, "rev-vdW-DF2": -0.36, "ωB97M-V": -0.57}, "agreement": "The slab's 5 methods with dispersion agree on the sign, and span 0.25 eV, or 56% of r²SCAN+rVV10's value."}], "states": [{"state": "the saddle", "is": "a saddle", "energy_eV": -0.43, "lengths_Å": {"B112–O81": 1.42, "H113–Al89": 1.61, "B112–H113": 2.03, "O81–Al89": 2.51}, "angles_deg": {"H113–B112–O81": 91, "Al89–O81–B112": 91, "B112–H113–Al89": 106, "O81–Al89–H113": 71}, "imaginary_wavenumber_per_cm": 106, "bonded_neighbours_Å": {"O81": "B112 1.42, Al65 1.85, Al62 1.87", "Al89": "H113 1.61, O71 1.80, O90 1.81, O78 1.93, O56 2.34", "B112": "O121 1.36, O114 1.37, O81 1.42", "H113": "Al89 1.61"}, "bader_charges_e": {"O81": -1.73, "Al89": 2.54, "B112": 2.4, "H113": -0.73, "sum over the atoms from the gas": 0.08}, "gap_eV": {"r²SCAN+rVV10": 4.61, "HSE06-D3(BJ)": 5.69}, "dipole_e_Å": 0.02, "other_bonds_since_the_reactants": "O56–Al89 parted"}, {"state": "the path's end", "is": "a minimum", "energy_eV": -0.45, "lengths_Å": {"B112–O81": 1.4, "H113–Al89": 1.59, "B112–H113": 2.33, "O81–Al89": 2.59}, "bonded_neighbours_Å": {"O81": "B112 1.40, Al65 1.86, Al62 1.88", "Al89": "H113 1.59, O71 1.79, O90 1.81, O78 1.93", "B112": "O121 1.36, O114 1.37, O81 1.40", "H113": "Al89 1.59"}, "bader_charges_e": {"O81": -1.73, "Al89": 2.53, "B112": 2.42, "H113": -0.75, "sum over the atoms from the gas": 0.08}, "gap_eV": {"r²SCAN+rVV10": 4.62, "HSE06-D3(BJ)": 5.72}, "dipole_e_Å": 0.04, "other_bonds_since_the_reactants": "O56–Al89 parted"}], "notes_on_the_results": {"doubts": ["Its product is only a shoulder just past the saddle, and no settled form of it was found."]}}], "rates": {"about": "Rates are by transition-state theory, from each named method's energies on r²SCAN+rVV10's structures, with a value for each temperature. The spread is the range of the methods' logarithms. rev-vdW-DF2 and optB88-vdW are close kin, so their agreement shows little. Gases are ideal, with their translation, rigid rotation, symmetry number and spin. Calculated vibrations are r²SCAN+rVV10's harmonic ones, of the whole molecule and of the surface's light atoms that it engages. A small imaginary one counts as real, and any under 50 cm⁻¹ is raised to that. Estimated vibrations come from a rule of ours, which turns a gas's rigid motions into soft vibrations and is fitted to calculated ones, so their prefactors are only typical ones. On 919 calculated states, most of them outside that fit, it misses the free energy's thermal part by 12% on average (about 13-fold in a rate at 280 °C), and by far more with bulky ligands, so it's shifted to match a like calculated state where there is one. Every site is taken to cover 0.2 nm², to match the calculated one, to ignore its neighbours and to trap each molecule that strikes it while it's empty. Desorption follows from that by detailed balance. “At once” marks a constant over kT/h, about 10¹³ s⁻¹, where this theory fails and no spread is given. A reaction's rate is how fast an unreacted site is converted for good, if that were its only reaction. A product can fall back until its by-product leaves, or until a further step uses it up, which is assumed to take a second. Only the time that a site spends unreacted is counted, so a rate can exceed that step's. The rate includes the wait for a molecule, so it can't exceed the collisions, and methods that all reach that limit may still differ on the barrier. Tunnelling, other conformers and a weakly bound molecule's free gliding are left out, so the spread isn't the whole error. These are single steps on an ideal face, and not rates of growth.", "celsius": [150, 250, 350, 450], "gas_pressure_Pa": 10, "log10_collisions_with_a_site_per_second": [4.4, 4.3, 4.3, 4.2], "the_whole_molecule": {"vibrations": "calculated", "entropy_of_adsorption_J_per_mol_K_at_250_C_and_1_bar": -199, "desorption": {"log10_prefactor_per_second_at_250_C": 18.5, "arrhenius_activation_energy_eV_at_250_C": {"r²SCAN+rVV10": 1.23, "rev-vdW-DF2": 1.0, "optB88-vdW": 1.2, "HSE06-D3(BJ)": 1.32, "ωB97M-V": 1.27}, "log10_rate_constant_per_second": {"r²SCAN+rVV10": [3.7, 6.6, 8.5, 9.8], "rev-vdW-DF2": [6.6, 8.9, 10.4, 11.5], "optB88-vdW": [4.1, 6.9, 8.7, 10.0], "HSE06-D3(BJ)": [2.8, 5.8, 7.8, 9.3], "ωB97M-V": [3.3, 6.2, 8.2, 9.6], "spread": [3.8, 3.1, 2.6, 2.2]}}, "log10_share_of_sites_taken_if_it_did_not_react": {"r²SCAN+rVV10": [-0.1, -2.3, -4.2, -5.6], "rev-vdW-DF2": [-2.2, -4.6, -6.1, -7.2], "optB88-vdW": [-0.2, -2.6, -4.4, -5.8], "HSE06-D3(BJ)": [0.0, -1.5, -3.5, -5.0], "ωB97M-V": [0.0, -1.9, -3.9, -5.3], "spread": [2.2, 3.1, 2.6, 2.2]}}, "reactions": [{"equation": "O–H* + HBpin → O–B(pin)* + H₂", "vibrations": "calculated", "over_its_transition_state_from_the_bound_molecule": {"log10_prefactor_per_second_at_250_C": 12.6, "arrhenius_activation_energy_eV_at_250_C": {"r²SCAN+rVV10": 0.73, "rev-vdW-DF2": 0.64, "optB88-vdW": 0.73, "HSE06-D3(BJ)": 0.79, "ωB97M-V": 0.96}, "log10_rate_constant_per_second": {"rev-vdW-DF2": [5.0, 6.5, 8.2], "optB88-vdW": [4.0, 6.8, 7.6], "HSE06-D3(BJ)": [3.2, 5.0, 6.3, 7.1], "ωB97M-V": [1.1, 5.9]}}, "log10_reverse_rate_constant_per_second": {"rev-vdW-DF2": [-5.1, -2.2, -0.3, 1.1], "optB88-vdW": [-6.8, -3.6, -1.5, 0.0], "HSE06-D3(BJ)": [-4.7, -1.9, 1.3], "ωB97M-V": [-7.7, -4.4, -2.1, -0.5]}, "desorption_of_its_by_product": {"log10_rate_constant_per_second": {"r²SCAN+rVV10": ["at once", "at once", "at once", 13.1], "rev-vdW-DF2": ["at once", "at once", "at once", 13.2], "optB88-vdW": [12.9, 13.0, 13.0, 13.0], "HSE06-D3(BJ)": [12.9, 12.9, 13.0, 13.0], "ωB97M-V": ["at once", "at once", 13.1, 13.1], "spread": [null, null, null]}}, "log10_chance_that_a_colliding_molecule_reacts_before_it_leaves": {"rev-vdW-DF2": [-1.6, -2.4, -2.9], "optB88-vdW": [-0.4, -1.3], "HSE06-D3(BJ)": [-0.8, -1.6, -2.1], "ωB97M-V": [-2.2, -2.9, -3.6]}, "log10_rate_per_site_per_second_if_it_were_the_only_reaction": {"rev-vdW-DF2": [2.8, 1.9, 1.3, 0.9], "optB88-vdW": [3.0], "HSE06-D3(BJ)": [3.2, 3.5, 2.7, 2.1], "ωB97M-V": [1.1, 1.4, 0.9, 0.6]}}, {"equation": "HBpin → B(pin)* + H*", "note": "By r²SCAN+rVV10 at 150 °C its product mostly falls back, so its rate rests on the assumed further step, and would be higher if that is quicker.", "vibrations": "calculated and estimated", "over_its_transition_state_from_the_bound_molecule": {"log10_prefactor_per_second_at_250_C": 12.6, "log10_rate_constant_per_second": {"r²SCAN+rVV10": [2.6, 4.5, 5.8, 6.8], "rev-vdW-DF2": [4.2, 5.8, 6.9, 7.7], "optB88-vdW": [4.5, 6.1, 7.1, 7.9], "HSE06-D3(BJ)": [4.4, 5.7], "ωB97M-V": [3.2, 5.0, 6.2, 7.1]}}, "log10_rate_per_site_per_second_if_it_were_the_only_reaction": {"r²SCAN+rVV10": [-10.0, -10.4, -11.1, -11.6], "rev-vdW-DF2": [-10.3, -11.2, -11.8, -12.2], "optB88-vdW": [-7.8, -8.8, -9.7, -10.4], "HSE06-D3(BJ)": [-10.2, -9.8, -10.6, -11.2], "ωB97M-V": [-8.9, -9.1, -10.0, -10.7], "spread": [2.4, 2.1]}}]}, "notes_on_the_results": {"doubts": ["One of the face's protons moved to, or well towards, another atom under the bound molecule. The binding includes that, and no barrier to it was searched for."]}, "run_times": ["placing of the adsorbate's starts, by geometry alone: 5 s on 4 vCPUs (Intel Xeon).", "relaxations with a learned potential, and not DFT, 2 runs (133 atoms): 2 to 53 s each on one shared H100.", "anneals by molecular dynamics, and relaxations with a learned potential, and not DFT, 3 runs (131 to 133 atoms): 30 to 79 s each on one shared H100.", "search for poses with the learned potential PET-MAD-S 1.6.0 and D3 (133 atoms): 1,485 s on 16 vCPUs (Intel Xeon).", "r²SCAN+rVV10 relaxation, with the learned potential PET-MAD choosing the steps, 14 runs (111 to 133 atoms): 35 to 170 s each on 16 vCPUs (AMD EPYC, Intel Xeon).", "r²SCAN+rVV10 single point, with a search for lower electronic states, 15 runs (111 to 133 atoms): 40 to 172 s each on 16 vCPUs (AMD EPYC, Intel Xeon).", "r²SCAN+rVV10 relaxation of a molecule in the DFT code, with the learned potential PET-MAD choosing the steps, 2 runs (2 to 22 atoms): 11 to 32 s each on 8 vCPUs (AMD EPYC).", "r²SCAN+rVV10 single point of a molecule in the DFT code, with a search for lower electronic states, 2 runs (2 to 22 atoms): 20 to 33 s each on 8 vCPUs (AMD EPYC).", "search for the step's paths with the learned potential PET-MAD and D3(BJ), 2 runs (133 atoms): 7,185 to 9,445 s each on 16 vCPUs (AMD EPYC, Intel Xeon).", "first guesses at the step's saddles with the learned potential PET-MAD and D3(BJ), 2 runs (133 atoms): 601 to 669 s each on 16 vCPUs (AMD EPYC).", "searches for saddles and their ends with a learned potential, and not DFT, 6 runs (133 atoms): 26 to 586 s each on one shared H100.", "turning groups about their bonds, with no energies, 2 runs: 3 to 5 s each on 4 vCPUs (AMD EPYC, Intel Xeon).", "checks of the proposed structures with the learned potential PET-MAD and D3(BJ), 2 runs (133 atoms): 662 to 853 s each on 8 vCPUs (AMD EPYC).", "r²SCAN+rVV10 search for saddles and their ends in the DFT code, with the learned potential PET-MAD choosing the steps, 2 runs (133 atoms): 634 to 1,282 s each on 32 vCPUs (Intel Xeon).", "rev-vdW-DF2 single point of a molecule in the DFT code, with a search for lower electronic states, 2 runs (2 to 22 atoms): 15 to 24 s each on 8 vCPUs (AMD EPYC, Intel Xeon).", "optB88-vdW single point of a molecule in the DFT code, with a search for lower electronic states, 2 runs (2 to 22 atoms): 15 to 23 s each on 8 vCPUs (AMD EPYC, Intel Xeon).", "HSE06-D3(BJ) single point of a molecule in the DFT code, with a search for lower electronic states (22 atoms): 18 s on one H200.", "ωB97M-V single point of a molecule in the DFT code, with a search for lower electronic states (22 atoms): 22 s on one H200.", "HSE06-D3(BJ) single point of a molecule in the DFT code, with a search for lower electronic states (2 atoms): 15 s on 8 vCPUs (Intel Xeon).", "ωB97M-V single point of a molecule in the DFT code, with a search for lower electronic states (2 atoms): 40 s on 8 vCPUs (Intel Xeon).", "rev-vdW-DF2 single point, with a search for lower electronic states, 2 runs (111 to 133 atoms): 29 to 110 s each on 16 vCPUs (AMD EPYC, Intel Xeon).", "optB88-vdW single point, with a search for lower electronic states, 2 runs (111 to 133 atoms): 49 to 149 s each on 16 vCPUs (Intel Xeon).", "HSE06-D3(BJ) single point, with a search for lower electronic states (111 atoms): 15 s on one H200.", "ωB97M-V single point, with a search for lower electronic states (111 atoms): 27 s on one H200.", "rev-vdW-DF2 single points on 4 structures in the DFT code, with a search for lower electronic states (133 atoms): 225 s on 16 vCPUs (Intel Xeon).", "optB88-vdW single points on 4 structures in the DFT code, with a search for lower electronic states (133 atoms): 337 s on 16 vCPUs (Intel Xeon).", "HSE06-D3(BJ) single points on 4 structures in the DFT code, with a search for lower electronic states (133 atoms): 2,061 s on 16 vCPUs (Intel Xeon).", "ωB97M-V single points on 4 structures in the DFT code, with a search for lower electronic states (133 atoms): 4,318 s on 16 vCPUs (Intel Xeon).", "rev-vdW-DF2 single points on 3 structures in the DFT code, with a search for lower electronic states (133 atoms): 131 s on 16 vCPUs (AMD EPYC).", "optB88-vdW single points on 3 structures in the DFT code, with a search for lower electronic states (133 atoms): 111 s on 16 vCPUs (AMD EPYC).", "HSE06-D3(BJ) single points on 3 structures in the DFT code, with a search for lower electronic states (133 atoms): 1,151 s on 16 vCPUs (Intel Xeon).", "ωB97M-V single points on 3 structures in the DFT code, with a search for lower electronic states (133 atoms): 1,906 s on 16 vCPUs (AMD EPYC).", "r²SCAN+rVV10 force constants by finite differences in the DFT code, 13 runs (111 to 133 atoms): 243 to 5,182 s each on 16 vCPUs (AMD EPYC, Intel Xeon).", "r²SCAN+rVV10 force constants by finite differences in the DFT code, 2 runs (2 to 22 atoms): 44 to 906 s each on 8 vCPUs (AMD EPYC, Intel Xeon).", "HSE06-D3(BJ) single point, with a search for lower electronic states (133 atoms): 389 s on 16 vCPUs (Intel Xeon).", "ωB97M-V single point, with a search for lower electronic states (133 atoms): 1,193 s on 16 vCPUs (Intel Xeon)."]}